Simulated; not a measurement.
{"reaction": "Pd(dmap)2 + H2O → Pd(OH)(dmap) + Hdmap", "what": "Exchange of dmap in bis(1-dimethylamino-2-propoxo)palladium with H2O, in the gas", "ligands": {"dmap": "1-dimethylamino-2-propoxo", "OH": "hydroxo"}, "about": "Each species is calculated as one uncharged molecule in vacuum, in its lowest form found, whatever its form in a real solid, liquid or vapour. Molecules are chosen to fill series, and some have never been made.", "series": ["Exchange of dmap in M(dmap)2 with H2O, in the gas", "Exchange of X in PdX2 with H2O, in the gas"], "method": {"program": "The DFT code, in Gaussian basis sets, with all electrons and scalar relativity (X2C).", "structures": "Shapes, conformers and spins were searched with the learned potential OrbMol-v2. The lowest few of each spin were then relaxed in PBE0-D3(BJ), which also gave the harmonic vibrations. That used x2c-TZVPPall on C and H, and the energies' basis on other atoms.", "energies": "Single points on those structures, each with a search for lower electronic states, in x2c-TZVPPall (quadruple zeta from K on) with added diffuse functions, and with no counterpoise correction. Open shells are unrestricted, and so is a singlet where that lowers it. Each species has the spin that is lowest in ωB97M-V, which is the main method. ωB97M(2) is a double hybrid. Its second-order term can fail badly for a partly filled d shell, above all in the first row.", "CCSD(T)": "On restricted Hartree–Fock orbitals, in x2c-TZVPPall, plus MP2's change on going to x2c-QZVPPall with added diffuse functions. Hf to Hg instead have cc-pwCVTZ-PP and cc-pwCVQZ-PP, with core potentials. The valence is correlated, with any shells just under it, and the rest is frozen. It isn't extrapolated to a complete basis.", "thermal_terms": "An ideal gas at 1 bar, of rigid rotors with PBE0-D3(BJ)'s unscaled harmonic vibrations. The entropy of modes under about 100 cm⁻¹ is damped by Grimme's formula. Only one conformer counts, so entropies and free energies of floppy molecules are rough. All the methods share these terms, and the spin–orbit shift.", "charges_and_bond_orders": "Intrinsic charges and spin populations come from the DFT code's own form of intrinsic atomic orbitals, and bond orders are Wiberg–Mayer indices in similar orbitals.", "spin_orbit_coupling": "Its shift is that of self-consistent two-component PBE0, in a triple-zeta basis with spin–orbit core potentials on heavy atoms. A light degenerate radical has its first-order lowering instead, and a free F, Cl or Br atom has its hydride's shift plus that lowering (an atom's from the DFT code's built-in PBE atom)."}, "check_against_measurements": "This reaction counts as unchecked, as the check had too few cases like it. On 30 measured exchange enthalpies (nearly all the mean, per ligand, of replacing all of a centre's halides, methyls or hydrides with HF or water), ωB97M-V is off by a mean of 5 kJ/mol (11%), and passes the marks that were set beforehand.", "check_of_the_search": "Of 139 random reactions that were searched again, with 2.5 times the effort and other random starts, 0 of 263 species and 2 of 32 saddles came out over 4 kJ/mol lower. The largest fall in a barrier was 41 kJ/mol (13%). The reaction enthalpies moved by a mean of 0.1 kJ/mol (0.04%). That leaves out 1 whose repeat hadn't ended.", "products_less_reactants": {"enthalpy_at_298_K_kJ_per_mol": {"ωB97M-V": 169.9, "PBE0-D3(BJ)": 165.5, "r²SCAN-D4": 174.4, "ωB97M(2)": 186.7, "CCSD(T)": 192.4}, "agreement": "The 5 values agree on its sign. They span 27 kJ/mol, or 16% of ωB97M-V's.", "its_parts_kJ_per_mol": {"ωB97M-V electronic energy": 170.4, "spin–orbit shift": -0.7, "PBE0-D3(BJ) zero-point energy": 2.7, "heating to 298 K": -2.5}, "PBE0-D3(BJ)_entropy_at_298_K_J_per_mol_K": 73, "ωB97M-V_Gibbs_energy_at_1_bar_kJ_per_mol": {"298 K": 148, "500 K": 133, "700 K": 117}, "D3(BJ)_dispersion's_part_of_PBE0's_value_kJ_per_mol": 18.5}, "barrier": {"path": "One step, in the reactant's spin, in which one molecule of the co-reactant binds to the centre, and passes a hydrogen to the leaving ligand's donor atom. No other mechanism was searched, and one may be faster. Any complex of the two reactants isn't calculated here. Where a Lewis acid meets a base such as NH3 or H2O, the barrier from their complex can be higher by 100 kJ/mol or more.", "search": "It's the lowest found in 24 tries with the learned potential OrbMol-v2, refined in PBE0-D3(BJ). It was followed downhill to both sides in PBE0-D3(BJ) too.", "check_against_measurements": "This kind of step is unchecked, as the check had no such case. A check on 9 measured activation energies (of β-hydride elimination from alkyls of B, Al and Ga, and of the decay of SiH4, Si2H6 and GeH4) missed its marks, as only 5 gave a saddle in PBE0. With ωB97M-V added for such saddles, 9 of the same cases give one, and ωB97M-V is off by a mean of 10 kJ/mol (6.3%), and most on Si2H6, whose saddle lies under its products. Its changes between like molecules are 83% off, and too few are clear for a verdict.", "notes": ["In enthalpy the saddle lies below the separate products, so parting those takes more than this barrier."], "from_the_separate_reactants_to_the_saddle_without_tunnelling": {"enthalpy_at_298_K_kJ_per_mol": {"ωB97M-V": 53.1, "PBE0-D3(BJ)": 53.6, "r²SCAN-D4": 46.8, "ωB97M(2)": 60.4, "CCSD(T)": 61.9}, "agreement": "The 5 values agree on its sign. They span 15 kJ/mol, or 28% of ωB97M-V's.", "its_parts_kJ_per_mol": {"ωB97M-V electronic energy": 59.2, "spin–orbit shift": -0.3, "PBE0-D3(BJ) zero-point energy": -0.9, "heating to 298 K": -4.9}, "PBE0-D3(BJ)_entropy_at_298_K_J_per_mol_K": -152, "ωB97M-V_Gibbs_energy_at_1_bar_kJ_per_mol": {"298 K": 98, "500 K": 129, "700 K": 160}, "D3(BJ)_dispersion's_part_of_PBE0's_value_kJ_per_mol": -12.3}, "saddle_in_PBE0-D3(BJ)": {"imaginary_wavenumber_cm⁻¹": 608, "breaking": [{"bond": "O–H", "length_Å": 1.241, "order": 0.4}, {"bond": "Pd–O", "length_Å": 2.42, "order": 0.14}], "forming": [{"bond": "O–H", "length_Å": 1.162, "order": 0.46}, {"bond": "Pd–O", "length_Å": 2.391, "order": 0.18}], "moving_hydrogen's_intrinsic_charge_e": 0.34, "centre's_intrinsic_charge_e": 0.79, "atoms_Å": "Pd 0.000 0.000 0.000; O -1.679 -0.786 -0.706; C -2.775 -0.286 -0.019; C -3.975 -1.192 -0.226; C -2.417 -0.181 1.452; N -1.150 0.575 1.602; C -0.548 0.303 2.907; C -1.373 2.021 1.469; H -3.048 0.722 -0.384; H -4.186 -1.277 -1.292; H -3.761 -2.192 0.158; H -4.867 -0.802 0.272; H -3.200 0.288 2.062; H -2.234 -1.190 1.827; H -0.304 -0.754 2.981; H 0.362 0.891 3.010; H -1.245 0.576 3.709; H -1.878 2.231 0.530; H -0.409 2.528 1.465; H -1.990 2.385 2.300; O 1.693 1.729 0.022; C 2.257 1.641 -1.252; C 3.654 2.243 -1.284; C 2.324 0.189 -1.718; N 1.002 -0.480 -1.726; C 1.173 -1.936 -1.753; C 0.208 -0.057 -2.885; H 1.627 2.212 -1.950; H 4.319 1.685 -0.620; H 4.079 2.237 -2.291; H 3.612 3.274 -0.932; H 2.757 0.114 -2.723; H 2.954 -0.363 -1.021; H 1.716 -2.238 -2.657; H 0.189 -2.403 -1.744; H 1.731 -2.237 -0.869; H 0.116 1.027 -2.888; H -0.784 -0.495 -2.807; H 0.702 -0.378 -3.809; O 2.088 -0.326 1.119; H 2.050 0.827 0.661; H 2.115 -0.344 2.075"}}, "rates": {"method": "Transition-state theory for this one path, with no tunnelling or recrossing, for a free precursor molecule in 100 Pa of the co-reactant. It's capped where the step or its reverse would outrun the collisions of hard spheres 5 Å across. Where the two bind by over about 90 kJ/mol, most of the precursor can be held as their complex, and reacts more slowly than this. It's the forward rate alone, in the high-pressure limit, so a small molecule at a reactor's pressure can be far slower, and a surface far faster. The rates aren't checked against measurements, and an error of 10 kJ/mol changes one 8-fold at 300 °C. The methods share their entropies, whose error can be tenfold too, and isn't in the spread.", "200 °C": {"log10_of_the_rate_per_s": {"ωB97M-V": -8.2, "PBE0-D3(BJ)": -7.7, "r²SCAN-D4": -8.7, "ωB97M(2)": -10.1, "CCSD(T)": -10.7}, "spread_across_methods_in_powers_of_ten": 3.0, "in_ωB97M-V": {"set_by": "the products' parting", "ΔH_kJ_per_mol": 169, "log10_of_the_prefactor_of_exp(−ΔH/RT)_per_s": 10.5}}, "300 °C": {"log10_of_the_rate_per_s": {"ωB97M-V": -5.0, "PBE0-D3(BJ)": -4.6, "r²SCAN-D4": -5.4, "ωB97M(2)": -6.5, "CCSD(T)": -7.0}, "spread_across_methods_in_powers_of_ten": 2.4, "in_ωB97M-V": {"set_by": "the products' parting", "ΔH_kJ_per_mol": 169, "log10_of_the_prefactor_of_exp(−ΔH/RT)_per_s": 10.4}}, "400 °C": {"log10_of_the_rate_per_s": {"ωB97M-V": -2.7, "PBE0-D3(BJ)": -2.3, "r²SCAN-D4": -3.0, "ωB97M(2)": -4.0, "CCSD(T)": -4.4}, "spread_across_methods_in_powers_of_ten": 2.1, "in_ωB97M-V": {"set_by": "the products' parting", "ΔH_kJ_per_mol": 169, "log10_of_the_prefactor_of_exp(−ΔH/RT)_per_s": 10.4}}}, "species": [{"species": "Pd(dmap)2", "name": "bis(1-dimethylamino-2-propoxo)palladium", "formula": "C10H24N2O2Pd", "spin": "singlet", "spins_tried": ["singlet", "triplet"], "starts_relaxed": {"by the learned potential": 38, "by DFT, until clearly higher": 3}, "in_PBE0-D3(BJ)": {"bonds_to_the_centre": [{"ligand": "dmap", "count": 2, "binds": "by 2 of its 2 possible donor atoms", "distances_Å": {"Pd–O": 1.984, "Pd–N": 2.054}, "sum_of_those_bonds'_orders": 0.84, "ligand's_intrinsic_charge_e": -0.37}], "angles_degrees": {"N–Pd–N": [179], "N–Pd–O": [86, 94], "O–Pd–O": [179]}, "centre's_charge_e": {"intrinsic": 0.74, "Bader": 0.8}, "dipole_moment_D": 0.55, "highest_filled_level_eV": -5.19, "orbital_gap_eV": 4.83, "zero_point_energy_kJ_per_mol": 910.6, "entropy_at_298_K_J_per_mol_K": 551, "strongest_harmonic_infrared_bands_[cm⁻¹,km/mol]": [[651, 128], [970, 119], [1178, 191], [2879, 185], [3015, 394]], "atoms_Å": "Pd 0.000 0.000 0.000; O -1.539 -1.199 -0.362; C -2.639 -0.785 0.372; C -3.667 -1.898 0.464; C -2.176 -0.362 1.759; N -1.073 0.620 1.639; C -0.238 0.648 2.841; C -1.580 1.970 1.376; H -3.134 0.086 -0.103; H -3.959 -2.204 -0.541; H -3.235 -2.765 0.969; H -4.564 -1.583 1.004; H -2.980 0.057 2.380; H -1.770 -1.243 2.259; H 0.127 -0.356 3.049; H 0.615 1.300 2.657; H -0.816 1.011 3.700; H -2.213 1.961 0.491; H -0.734 2.632 1.204; H -2.165 2.328 2.233; O 1.553 1.176 0.379; C 2.334 1.304 -0.759; C 3.718 1.811 -0.399; C 2.418 -0.048 -1.453; N 1.054 -0.588 -1.663; C 1.061 -2.045 -1.800; C 0.419 0.002 -2.845; H 1.889 2.027 -1.471; H 4.214 1.104 0.270; H 4.342 1.960 -1.284; H 3.629 2.764 0.124; H 2.956 -0.015 -2.410; H 2.936 -0.737 -0.782; H 1.601 -2.341 -2.707; H 0.031 -2.396 -1.841; H 1.547 -2.485 -0.931; H 0.417 1.086 -2.763; H -0.608 -0.355 -2.903; H 0.965 -0.289 -3.752"}}, {"species": "H2O", "name": "water", "formula": "H2O", "smiles": "O", "spin": "singlet"}, {"species": "Pd(OH)(dmap)", "name": "(1-dimethylamino-2-propoxo)(hydroxo)palladium", "formula": "C5H13NO2Pd", "spin": "singlet", "spins_tried": ["singlet", "triplet"], "electronic_energies_of_other_low_spins_over_this_one_kJ_per_mol": {"triplet": {"ωB97M-V": 48.3, "PBE0-D3(BJ)": 33.7, "r²SCAN-D4": 22.6, "ωB97M(2)": 54.3}}, "starts_relaxed": {"by the learned potential": 66, "by DFT, until clearly higher": 3}, "in_PBE0-D3(BJ)": {"bonds_to_the_centre": [{"ligand": "OH", "count": 1, "distances_Å": {"Pd–O": 1.95}, "bond_order": 0.56, "relaxed_force_constant_N_per_m": 266, "ligand's_intrinsic_charge_e": -0.59}, {"ligand": "dmap", "count": 1, "binds": "by 2 of its 2 possible donor atoms", "distances_Å": {"Pd–O": 1.956, "Pd–N": 2.021}, "sum_of_those_bonds'_orders": 1.04, "ligand's_intrinsic_charge_e": -0.23}], "angles_degrees": {"N–Pd–O": [85, 99], "O–Pd–O": [175]}, "centre's_charge_e": {"intrinsic": 0.82, "Bader": 0.84}, "dipole_moment_D": 4.69, "highest_filled_level_eV": -5.97, "orbital_gap_eV": 3.65, "zero_point_energy_kJ_per_mol": 490.4, "entropy_at_298_K_J_per_mol_K": 435, "strongest_harmonic_infrared_bands_[cm⁻¹,km/mol]": [[574, 133], [649, 94], [842, 63], [2894, 78], [3025, 122]], "atoms_Å": "Pd 0.000 0.000 0.000; O 1.227 1.367 0.654; H 1.524 1.170 1.544; O -1.118 -1.398 -0.788; C -2.421 -0.956 -0.959; C -3.361 -2.132 -1.144; C -2.798 -0.134 0.260; N -1.745 0.891 0.497; C -1.912 2.051 -0.391; C -1.759 1.351 1.889; H -2.512 -0.311 -1.854; H -3.337 -2.775 -0.262; H -3.033 -2.722 -2.000; H -4.389 -1.806 -1.321; H -3.773 0.363 0.186; H -2.801 -0.795 1.129; H -1.071 2.726 -0.245; H -2.851 2.564 -0.150; H -1.938 1.724 -1.427; H -2.724 1.824 2.109; H -1.614 0.502 2.554; H -0.953 2.067 2.030"}}, {"species": "Hdmap", "name": "1-dimethylamino-2-propanol", "formula": "C5H13NO", "smiles": "C[C@H](O)CN(C)C", "spin": "singlet"}], "run_times": ["search over shapes, conformers and spins, with the learned potential OrbMol-v2, 4 runs (3 to 39 atoms): 13 to 448 s each on 4 vCPUs (AMD EPYC).", "PBE0-D3(BJ) relaxations and vibrations, in the DFT code (39 atoms): 933 s on 16 vCPUs (AMD EPYC).", "single points in four functionals, with PBE0's charges and bond orders, in the DFT code, 2 runs (39 to 42 atoms): 726 to 1,379 s each on 16 vCPUs (AMD EPYC).", "PBE0-D3(BJ) relaxations and vibrations, in the DFT code (3 atoms): 7 s on 4 vCPUs (AMD EPYC).", "single points in four functionals, with PBE0's charges and bond orders, in the DFT code (3 atoms): 13 s on 4 vCPUs (AMD EPYC).", "PBE0-D3(BJ) relaxations and vibrations, in the DFT code, 2 runs (20 to 22 atoms): 37 to 1,084 s each on 8 vCPUs (AMD EPYC).", "single points in four functionals, with PBE0's charges and bond orders, in the DFT code, 3 runs (20 to 22 atoms): 79 to 1,850 s each on 8 vCPUs (AMD EPYC, Intel Xeon).", "PBE0 single points without and with spin–orbit coupling, in the DFT code, 2 runs (39 to 42 atoms): 65 to 114 s each on 16 vCPUs (AMD EPYC, Intel Xeon).", "CCSD(T) in a triple-zeta basis, and MP2 in a quadruple-zeta one, in the DFT code, 3 runs (22 to 42 atoms): 29 to 296 s each on one H200.", "PBE0 single points without and with spin–orbit coupling, in the DFT code, 2 runs (3 to 20 atoms): 3 to 7 s each on 4 vCPUs (AMD EPYC).", "CCSD(T) in a triple-zeta basis, and MP2 in a quadruple-zeta one, in the DFT code (3 atoms): 3 s on 4 vCPUs (AMD EPYC).", "PBE0 single points without and with spin–orbit coupling, in the DFT code (22 atoms): 81 s on 8 vCPUs (AMD EPYC).", "CCSD(T) in a triple-zeta basis, and MP2 in a quadruple-zeta one, in the DFT code (20 atoms): 149 s on 16 vCPUs (AMD EPYC).", "search for the saddle point, with the learned potential OrbMol-v2 (42 atoms): 1,589 s on 4 vCPUs (AMD EPYC).", "PBE0-D3(BJ) saddle search and vibrations, in the DFT code (42 atoms): 2,079 s on 16 vCPUs (AMD EPYC)."]}